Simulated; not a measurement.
{"formula": "Cu3VTe2Se2", "space_group": "Cmm2", "property": "surface energy and band edges", "of": {"face": "(0 2 1)", "terminations": ["3 Cu, with Se at 0.67 Å beneath it as cut", "V, with Se at 0.76 Å beneath it as cut"]}, "method": {"name": "r²SCAN on a slab, with HSE06 for the band edges that are marked so", "program": "dft", "known_error": "In our tests on ten faces, ionisation energies were on average 0.4 eV off in HSE06 and 0.8 in r²SCAN, and up to 1.1 and 1.7 too low (MgO), and seven faces' affinities 0.3 and 0.4 eV off on average, and up to 0.9 and 1.2; the surface energy is untested."}, "notes": ["The band edges given are the crystal's own.", "The surface stress is rough: in our test on one face of a metal, it went from 0.8 to 1.9 N/m with the mesh and the thickness.", "The cut breaks 3.5 Cu–Te (2.56 Å), 1.8 Cu–Se (2.41 Å) and 1.8 V–Se (2.34 Å) bonds per nm², besides 5.3 Cu–V (2.81 to 2.88 Å) contacts, for the two new faces together.", "The slab's two sides differ, so its energy and stress are their means, and any pair of numbers is in the order of the terminations.", "The slab is bare and stoichiometric. A learned potential (PET-OMat) chose its cut and starting positions, from which r²SCAN relaxed it, with its middle held. A reconstruction may have been missed.", "The values leave out spin–orbit coupling.", "The remaining notes are on the crystal's structure and ground state.", "r²SCAN puts Cu's and Ag's filled d levels too high, so such a compound's gap is typically 0.6 to 1.1 eV too narrow, and can close."], "caution": "Some of these results are doubtful; see the notes after them.", "values": {"mean_surface_energy_J_per_m2": 0.58, "ionisation_energy_eV": [5.53, 4.33], "electron_affinity_eV": [4.84, 3.63], "ionisation_energy_hse06_eV": [6.11, 4.26], "electron_affinity_hse06_eV": [4.86, 3.01], "work_function_eV": [5.6, 4.39], "mean_tensile_surface_stress_averaged_over_directions_N_per_m": 0.2, "outer_atoms_move_out_from_slab_middle_A": [{"Cu": -0.49}, {"V": -0.15}]}, "structure": {"cell": {"a": 8.005, "b": 8.27, "c": 5.734}, "sites": [["Cu", "2a", 0, 0, 0], ["Cu", "4c", 0.25, 0.25, 0.4843], ["V", "2a", 0, 0, 0.4897], ["Te", "4d", 0.2613, 0, 0.7469], ["Se", "4e", 0, 0.2317, 0.2541]], "relaxed_in": "r²SCAN", "starting_structure": "a calculated one from the Materials Project", "slab": {"atoms": 48, "thickness_A": 20.1, "surface_cell": {"a": 8.0, "b": 8.12, "gamma": 119.5}}}, "ground_state": {"method": "r²SCAN", "program": "dft", "energy_above_hull_meV_per_atom": 2, "magnetic_order": "none"}, "notes_on_the_results": {"notes": ["The slab has next to no gap, because its faces have states of their own or charge passes between them. Moments or a larger reconstruction could open a gap and lower the energy.", "HSE06 was run on a mesh that is coarse for a slab with no gap, so its band edges are less sure.", "HSE06 changes the step in potential across the face by 0.4 eV, far more than usual, so its band edges are less sure."]}, "run_times": {"this_property": ["The learned potential PET-OMat, first guess at the structure, which DFT may not use (8 atoms): 19 s on 4 vCPUs (Intel Xeon).", "The learned potential PET-OMat, screening and relaxations of candidate slabs, 4 runs (at most 128 atoms): from 40 s (1 face) to 3.2 min (12 faces) on 16 vCPUs (AMD EPYC), summing to 5.8 min.", "r²SCAN single point, 13 runs: from 14 s (48 atoms, 4 k-points, cell with vacuum) to 4.5 min (48 atoms, 49 k-points, cell with vacuum) on 16 vCPUs, summing to 23 min.", "r²SCAN single point, 10 runs: from 17 s (8 atoms, 150 k-points) to 4.0 min (8 atoms, 1,200 k-points) on 4 vCPUs, summing to 13 min.", "r²SCAN single point, 2 runs (cell with vacuum): 4 s (48 atoms, 16 k-points) and 5 s (32 atoms, 49 k-points) on one H100 GPU.", "r²SCAN relaxation in a fixed cell, 3 runs (cell with vacuum): from 2.5 min (32 atoms, 9 k-points, 5 steps) to 7.3 min (48 atoms, 9 k-points, 6 steps) on 4 vCPUs (Intel Xeon), summing to 13 min.", "r²SCAN relaxation in a fixed cell, 4 runs (cell with vacuum): from 32 s (24 atoms, 12 k-points, 5 steps) to 2.4 min (48 atoms, 25 k-points, 4 steps) on 16 vCPUs (Intel Xeon), summing to 5.9 min.", "r²SCAN single point with band energies, 3 runs (cell with vacuum): from 1.9 min (64 atoms, 16 k-points, bands at 13 k-points) to 5.5 min (48 atoms, 49 k-points, bands at 13 k-points) on 16 vCPUs, summing to 9.9 min.", "r²SCAN single point with band energies (8 atoms, 108 k-points, bands at 1 k-point): 18 s on 4 vCPUs (Intel Xeon).", "HSE06 single point with band energies (8 atoms, 108 k-points, bands at 7 k-points): 46 s on 16 vCPUs (AMD EPYC).", "HSE06 single point, 3 runs (cell with vacuum): from 83 s (48 atoms, 4 k-points) to 4.1 min (32 atoms, 9 k-points) on 16 vCPUs, summing to 7.2 min.", "Together these used 16 vCPU-hours and 9 s of an H100.", "These runs were for 6 cuts of its faces together."]}}